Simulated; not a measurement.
{"formula": "NiPt3", "space_group": "P4/mmm", "property": "relaxed structure and formation energy", "method": {"name": "r²SCAN", "program": "our DFT code", "known_error": "On magnetic metals in our tests, it missed measured formation enthalpies by 0.08 eV per atom and volumes by 2% on average. Its competing phases and elements may have used one too. Put on one zero, their energies agreed within 0.13 meV per atom in nine of ten, but about one magnetic run in fifty ended in another state."}, "notes": ["A learned potential took the relaxation's first steps, and DFT finished it. No distortion of lower symmetry was looked for, except any that an order of spins or orbitals brings, so the crystal may be unstable against one.", "The values with spin–orbit coupling rest on a further run, with no atom moved and the spins started along c. All the others leave it out. In our tests on six compounds, our DFT code and VASP differed by 0.01 eV per atom on average in the coupling's effect on the formation energy.", "The hull is built from a list of measured and predicted phases of these elements, in the same method. Most of those were relaxed by a learned potential and then loosely by DFT, which in a few left the potential's cell as it was.", "In our tests the cohesive energies of 22 transition metals missed by 0.4 eV per atom on average, and a compound carries its elements' errors in proportion.", "The states at the Fermi level are averaged over about 0.1 eV.", "A label such as Pt1 counts that element's sites, in the structure's order.", "The formation energy is relative to ferromagnetic fcc Ni and fcc Pt.", "r²SCAN can give a metal moments that are too large, or that the real one lacks, and can choose the wrong order."], "structure": {"cell": {"a": 2.744, "c": 7.564}, "sites": [["Ni", "1a", 0, 0, 0], ["Pt", "1b", 0, 0, 0.5], ["Pt", "2h", 0.5, 0.5, 0.2284]], "relaxed_in": "r²SCAN", "before_relaxation": {"source": "a calculated one from the Alexandria database", "space_group": "P4/mmm", "cell": {"a": 2.757, "c": 7.683}, "sites": [["Ni", "1a", 0, 0, 0], ["Pt", "1b", 0, 0, 0.5], ["Pt", "2h", 0.5, 0.5, 0.2299]]}}, "values": {"formation_energy_eV_per_atom": -0.098, "energy_above_hull_meV_per_atom": 3, "cohesive_energy_eV_per_atom": 5.52, "band_gap_eV": 0.0, "states_at_fermi_level_per_eV_per_atom": 0.7, "unenhanced_sommerfeld_coefficient_mJ_per_K2_per_mol_of_atoms": 1.66, "density_g_per_cm3": 18.78, "volume_Å3_per_atom": 14.23, "magnetic_order": "ferromagnetic", "kind_of_order_is_decided_in_this_method": true, "net_moment_μB_per_formula_unit": 2.02, "formation_energy_with_spin_orbit_eV_per_atom": -0.087, "band_gap_with_spin_orbit_eV": 0.0, "states_at_fermi_level_with_spin_orbit_per_eV_per_atom": 0.79, "dimensions_of_bonding": 3, "is_polar": false, "nearest_neighbours_Å": {"Ni–Pt": 2.6, "Pt–Pt": 2.74}, "neighbours": {"Ni": "8 Pt at 2.60 Å and 4 Ni at 2.74 Å [cuboctahedron]", "Pt1": "12 Pt (4 at 2.74 and 8 at 2.83 Å) [cuboctahedron]", "Pt2": "4 Ni at 2.60 Å and 8 Pt (4 at 2.74 and 4 at 2.83 Å) [cuboctahedron]"}, "lowest_mixture_of_other_formulas": [{"formula": "Ni2Pt7", "space_group": "P-31m", "share_of_atoms": 0.75, "formation_energy_eV_per_atom": -0.093, "structure_is_from": "Alexandria"}, {"formula": "NiPt2", "space_group": "I4/mmm", "share_of_atoms": 0.25, "formation_energy_eV_per_atom": -0.125, "structure_is_from": "Alexandria"}], "energy_above_that_mixture_meV_per_atom": 3}, "notes_on_the_results": {"notes": ["Another structure of this formula, one built by analogy with a form of CoPt₃, in space group R-3m, is level with the crystal, and has nearly the same volume."]}, "run_times": {"relaxation_and_ground_state": ["The learned potential PET-OMat, first guess at the structure, which DFT may not use (4 atoms): 7 s on 4 vCPUs (Intel Xeon).", "Our DFT code, r²SCAN single point, 14 runs: from 5 s (4 atoms, 144 k-points, spin-polarised) to 30 s (16 atoms, 162 k-points, spin-polarised, light settings) on 4 vCPUs (AMD EPYC), summing to 2.7 min.", "Our DFT code, r²SCAN single point, 5 runs (spin-polarised): from 13 s (16 atoms, 150 k-points, light settings) to 43 s (16 atoms, 1,156 k-points) on 16 vCPUs (AMD EPYC), summing to 1.8 min.", "Our DFT code, r²SCAN relaxation (4 atoms, 726 k-points, spin-polarised, 5 steps): 16 s on 4 vCPUs (AMD EPYC).", "Our DFT code, r²SCAN relaxation, 4 runs (spin-polarised): from 14 s (4 atoms, 4,624 k-points, 4 steps) to 59 s (16 atoms, 1,156 k-points, 4 steps) on 16 vCPUs (AMD EPYC), summing to 2.1 min.", "Our DFT code, r²SCAN single point (4 atoms, 588 k-points, spin-polarised, light settings): 12 s on 4 vCPUs (AMD EPYC).", "Our DFT code, r²SCAN single point with band energies (4 atoms, 4,624 k-points, bands at 333 k-points, spin-polarised): 17 s on 16 vCPUs (AMD EPYC).", "Our DFT code, r²SCAN single point with density of states (4 atoms, 3,200 k-points, spin-polarised): 8 s on 16 vCPUs (AMD EPYC).", "Our DFT code, r²SCAN+SOC single point with density of states (4 atoms, 3,200 k-points): 93 s on 16 vCPUs (AMD EPYC).", "Together these used 1.8 vCPU-hours."]}}